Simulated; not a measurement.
{"formula": "Na4FeO3", "space_group": "Cc", "property": "piezoelectric response", "method": {"name": "r²SCAN+U (U = 2.5 eV on Fe), from the Berry phases and stresses of strained cells, the Born charges and the vibrations at Γ, at 0 K, with those charges from Berry phases, and with the electronic permittivity in HSE06, in its magnetic order and averaged over that order's domains", "program": "dft", "known_error": "In our tests of r²SCAN on three crystals like wurtzite, d₃₃ was 2 to 20% from the measured one, and a soft crystal's coefficients, or those whose electrons' and atoms' parts largely cancel, can be much further off; none of those tests was on a magnet."}, "notes": ["Perturbation theory here doesn't take r²SCAN with spin, so the electronic permittivity, on which k² and g rest in part, is HSE06's. In our tests HSE06's electronic permittivity was 5% below the measured one in MnO, and 7 to 25% below PBEsol+U's in four oxides.", "The coefficients are the independent ones of one structural domain, in Voigt's notation, with x along a and y in the plane of a and b. e is for a held strain, and d for a free crystal. Both change sign in the inverted crystal.", "The remaining notes are on the crystal's structure and ground state.", "In our tests on oxides, the gap in r²SCAN with a U missed measured ones by 0.5 eV on average, and was about as often too wide as too narrow.", "r²SCAN+U can choose the wrong magnetic order, or give one to a crystal that really has none."], "caution": "The crystal's structure or ground state is in some doubt; see the notes after the results.", "structure": {"cell": {"a": 10.924, "b": 5.774, "c": 8.154, "beta": 113.62}, "sites": [["Na", "4a", 0, 0.1558, 0], ["Na", "4a", 0.0754, 0.2884, 0.6844], ["Na", "4a", 0.174, 0.1604, 0.4002], ["Na", "4a", 0.2698, 0.3377, 0.086], ["Fe", "4a", 0.4032, 0.148, 0.7851], ["O", "4a", 0.0673, 0.4989, 0.9254], ["O", "4a", 0.2331, 0.0105, 0.6881], ["O", "4a", 0.4468, 0.4499, 0.7367]], "relaxed_in": "r²SCAN+U (U = 2.5 eV on Fe)", "starting_structure": "a calculated one from the Materials Project"}, "values": {"largest_longitudinal_e_C_per_m2": 0.6, "largest_longitudinal_d_pC_per_N": 9.7, "largest_shear_d_pC_per_N": 13.1, "size_of_hydrostatic_d_pC_per_N": 4.8, "largest_longitudinal_g_mV_m_per_N": 113, "largest_thickness_coupling_k2_percent": 5.0, "largest_shear_thickness_coupling_k2_percent": 4.8, "largest_clamped_film_e31f_C_per_m2": 0.52, "largest_harvesting_figure_GPa": 3.4, "e_C_per_m2": {"e11": -0.55, "e12": 0.23, "e13": -0.25, "e15": -0.15, "e24": -0.05, "e26": -0.01, "e31": 0.0, "e32": 0.1, "e33": 0.19, "e35": -0.15}, "d_pC_per_N": {"d11": -9.4, "d12": 7.3, "d13": -2.0, "d15": -2.3, "d24": -2.4, "d26": 0.0, "d31": -0.6, "d32": 0.7, "d33": 2.4, "d35": -5.4}, "elastic_constants_GPa": {"C11": 79.2, "C12": 40.2, "C13": 35.4, "C22": 93.8, "C23": 33.0, "C33": 76.4, "C44": 21.6, "C55": 25.6, "C66": 25.3, "C15": 12.1, "C25": 2.9, "C35": -0.8, "C46": 4.1}}, "ground_state": {"method": "r²SCAN+U", "program": "dft", "energy_above_hull_meV_per_atom": 0, "magnetic_order": "antiferromagnetic"}, "notes_on_the_results": {"notes": ["The longitudinal e is largest in size along (x, y, z) = (0.96, 0.00, 0.30), at −0.60 C/m². Of that, +0.02 comes from the electrons with the atoms held, and −0.62 from the atoms' shifts.", "A plate's most nearly longitudinal thickness vibration has a coupling k² of up to 5.0%, with the plate's normal along (x, y, z) = (0.99, 0.00, 0.13). Along it, the static permittivity with the cell held is 8.8, and the stiffness against stretching is 85 GPa. A shear thickness vibration's k² is up to 4.8%, with the normal along (x, y, z) = (0.78, 0.60, 0.19). Its motion is along (x, y, z) = (−0.44, 0.77, −0.46), with an e of 0.32 C/m² in size and a stiffness at zero field of 26.9 GPa. The static permittivity along that normal is 8.5.", "In a film that its substrate holds in the plane, the transverse coefficient e₃₁,f, which is the charge on its faces for a stretch in the plane, is up to 0.52 C/m² in size, with the film's normal along (x, y, z) = (0.97, 0.00, 0.26). With that normal, e₃₁,f is +0.52 C/m² for a stretch along (x, y, z) = (0.00, 1.00, 0.00), against +0.07 for one across that. Of the +0.52, −0.06 comes from the electrons with the atoms held, and +0.58 from the atoms' shifts. The harvesting figure e₃₁,f²/ε is up to 3.4 GPa, with the normal along (x, y, z) = (0.95, 0.00, 0.30), where the film's relative permittivity is 9.2.", "In size, the largest longitudinal d is 9.7 pC/N, along (x, y, z) = (0.98, 0.00, 0.18). The largest voltage coefficient g of a plate with electrodes on its faces, which is d over the free crystal's permittivity, both along its normal, is 113 mV m/N, along (x, y, z) = (0.98, 0.00, 0.20). The largest shear coefficient of any cut is 13.1 pC/N in size, with the field along (x, y, z) = (0.81, 0.58, 0.06), and the shear in a plane that contains the field. The hydrostatic coefficient, which is the polarisation that an equal pressure on all sides gives, is 4.8 pC/N in size.", "For comparison, the crystal was relaxed again and calculated wholly in PBEsol, with a U of 3.5 eV on Fe. Its volume there is 0.4% larger. Its gap on the k-mesh is then 1.40 eV. That gives a largest longitudinal e of 0.73 C/m² and d of 13.3 pC/N. That relaxation, and any run in PBEsol with phonons or Berry phases, count in this record's times, but not in its values.", "The remaining notes are on the crystal's structure and ground state.", "The lowest calculated mixture of competing phases rests on the fitted energy of Fe, with which that metal's compounds are usually off by 0.1 eV for each of its atoms, and seldom by over 0.3. Alloys and other metal-rich compounds of Fe are left out in r²SCAN+U, and one of them might lower the mixture."]}, "run_times": {"this_property": ["r²SCAN+U finite-difference Γ-point phonons with their ground state (32 atoms, 40 k-points, spin-polarised): 94 min on 16 vCPUs (Intel Xeon).", "r²SCAN+U single point with Berry-phase polarisation, 110 runs (32 atoms, spin-polarised): from 28 s to 4.6 min (both of those: 60 k-points) on 16 vCPUs, summing to 2.3 h.", "HSE06 single point (32 atoms, 12 k-points, spin-polarised): 6.2 min on 16 vCPUs (AMD EPYC).", "HSE06 DFPT permittivity and Born charges with their ground state (32 atoms, 12 k-points, further k-points of its own for the field's response, spin-polarised): 14 min on 32 vCPUs (Intel Xeon).", "PBEsol+U single point, 3 runs (32 atoms, spin-polarised): from 12 s (24 k-points) to 37 s (90 k-points) on 16 vCPUs (AMD EPYC), summing to 69 s.", "PBEsol+U search for the lowest filling of the orbitals (32 atoms, 6 k-points, spin-polarised, light settings): 29 s on 4 vCPUs (AMD EPYC).", "PBEsol+U relaxation (32 atoms, 24 k-points, spin-polarised, 5 steps): 26 s on 16 vCPUs (AMD EPYC).", "PBEsol+U single point with band energies, 2 runs (32 atoms, 90 k-points, spin-polarised): 44 s (bands at 33 k-points) and 62 s (bands at 91 k-points) on 16 vCPUs (AMD EPYC).", "PBEsol+U DFPT Γ-point phonons, permittivity and Born charges with their ground state (32 atoms, 60 k-points, further k-points of its own for the field's response, spin-polarised): 17 min on 16 vCPUs (Intel Xeon).", "PBEsol+U single point with Berry-phase polarisation, 13 runs (32 atoms, 96 k-points, spin-polarised): 25 to 71 s each on 16 vCPUs, summing to 7.7 min.", "Together these used 78 vCPU-hours."]}}